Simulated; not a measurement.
{"layers_of": "CO", "formula": "CO", "series": "Only the coverage changes.", "face": "HfN(100)", "about": "Part of a network of reactions for the thermal atomic layer deposition of HfN on itself. The slab was cut from the crystal at rev-vdW-DF2's lattice (a = 4.529 Å), and is 6.9 Å thick, with its lowest 50% of atoms held and Hf and N outermost. In rev-vdW-DF2 it had the lowest surface energy of 6 endings with the film's own formula, of 6 low-index faces that aren't polar, each in its smallest cell. In rev-vdW-DF2's tests of this slab with Cl, CO and an adatom, a finer k-mesh than the energies' moved an energy of adsorption by up to 0.02 eV (1.1%), a wider cell (where the site was the same) by 0.01 eV (0.6%), and more held layers by 0.07 eV (3.0%), where the percentages are of those energies' mean size. Its low work function can bring the program's warning of density in the vacuum, but 7.5 Å more vacuum moved the energies of NH₃, NH₂ and Br by at most 0.001 eV (0.1% of their binding). Vibrations are taken on a rigid slab, so by the reduced mass the stretch of a bond to one of its N, other than H's, can be a quarter or more too low.", "method": "Plane-wave PAW DFT in our DFT code. rev-vdW-DF2 made the structures and vibrations, from starts that learned potentials proposed, and r²SCAN+rVV10, optB88-vdW and RPBE are single points on those structures. optB88-vdW is close kin to rev-vdW-DF2, so their agreement shows little. RPBE has no dispersion, so it binds large fragments too weakly, to the slab and to each other. A star marks what is adsorbed. Energies are electronic, with no zero-point energy unless they say so. PET-MAD ran with D3 dispersion. The slab is Hf40N40, with its lowest 40 atoms held, in a cell of 1.03 nm² by 25 Å, with a dipole correction. Its k-mesh is 2×2 shifted for structures and 3×3 for energies, which are extrapolated from a Gaussian smearing of 0.2 eV. Each energy had a search for lower electronic states. rev-vdW-DF2's also tested for a magnet, and the other methods have spin only where it found one. Each layer is the lowest that was found with every copy whole and touching the slab, and with no atom of the slab over about 1.8 Å from its site. It has to repeat with the cell, so an order that doesn't fit is missed. Copies may not come within bonding distance, of about 1.25 single bonds, except by metal, Si or B atoms, or as bare P. Nothing here tests a layer against breaking up, or against a compound of the film.", "known_errors": ["Against 9 binding energies of H, O and small molecules on Ru, Rh and Ir, derived from measurements, the mean absolute error was 0.33 eV (29% of the mean size) in rev-vdW-DF2, 0.49 (43%) in r²SCAN+rVV10, 0.33 (29%) in optB88-vdW and 0.29 (25%) in RPBE. In rev-vdW-DF2, all of them were too strong. RPBE's error is mostly that of NH₃ and two alkanes, which it binds too weakly or not at all. In rev-vdW-DF2, 7 differences between them of over 0.2 eV (0.61 on average) were 25% off, and 100% had the right sign. So rev-vdW-DF2 missed our pass mark (0.2 eV and 25%, with differences under 50% off and 85% right in sign). Trends between faces are barely tested. No measured case had a halogen, a precursor or a large ligand, or was on Mo or a compound.", "Against the 7 densest layers seen in vacuum on Ru and Rh, the mean absolute error was 0.10 of a layer (17% of the mean size) in rev-vdW-DF2, 0.14 (23%) in r²SCAN+rVV10, 0.10 (17%) in optB88-vdW and 0.08 (14%) in RPBE. Ours end where one more molecule binds by under 30 kT, partly at assumed temperatures, and Cl's and Br's were 56% and 31% too dense in rev-vdW-DF2, though slow sticking may limit the measured ones. Against 2 measured falls of binding with coverage on Ru, the mean absolute error was 0.18 eV (41% of the mean size) in rev-vdW-DF2, 0.15 (34%) in r²SCAN+rVV10, 0.18 (40%) in optB88-vdW and 0.07 (16%) in RPBE. So rev-vdW-DF2 met our pass mark (20% in the layers, and 0.2 eV and 50% in the falls). No measured case was of a large ligand, or on Mo or a compound.", "For 42 random fragments and faces, a search twice as long from another seed differed by 0.010 eV a copy on average over 216 counts (4% of their mean change with coverage), and 0.24 at worst, where no atom of the slab had moved by over 0.8 Å. Where one had, it was 0.037 eV a copy on average over 69 counts (11% of their mean change with coverage), and 0.23 at worst.", "In 54 random cases with no spin in the narrower cells, VASP's r²SCAN+rVV10 gave the changes in a copy's mean energy with coverage within 0.011 eV of this program's on average (2.4% of their mean size), and 0.05 eV at worst."], "search": "At each count the learned potential PET-MAD began 64 to 112 relaxations, of ordered and random arrangements and of changes to the lowest. Another learned potential also ranked the lowest, with short anneals. DFT relaxed up to 4 of each count, and a lower one may exist.", "reaction": "CO(g) → CO*", "how_to_read": "A further copy's energy is the mean for those added since the row before. Structures have z from the clean slab's highest atom. Only the last listed copy vibrates, with everything else still, and it needn't be a typical one.", "clean_face_in_rev-vdW-DF2": {"sides_Å": [[10.13, 0.0], [0.0, 10.13]], "repeats_of_its_smallest_cell": 10, "work_function_eV": 2.87, "highest_atoms_Å": "Hf 6.09 7.09 -2.32; Hf 7.10 4.05 -2.32; Hf 8.11 1.01 -2.32; Hf 3.05 6.08 -2.32; Hf 4.06 3.04 -2.32; Hf 5.07 0.00 -2.32; Hf 0.01 5.06 -2.32; Hf 1.02 2.03 -2.32; Hf 2.03 9.12 -2.32; Hf 9.12 8.10 -2.32; N 7.10 9.12 -2.30; N 8.11 6.08 -2.30; N 9.13 3.04 -2.30; N 4.06 8.10 -2.30; N 5.07 5.06 -2.30; N 6.09 2.03 -2.30; N 1.02 7.09 -2.30; N 2.03 4.05 -2.30; N 3.05 1.01 -2.30; N 0.01 0.00 -2.30; Hf 7.10 9.11 -0.14; Hf 8.11 6.08 -0.14; Hf 9.12 3.04 -0.14; Hf 4.06 8.10 -0.14; Hf 5.07 5.06 -0.14; Hf 6.09 2.02 -0.14; Hf 1.02 7.09 -0.14; Hf 2.03 4.05 -0.14; Hf 3.05 1.01 -0.14; Hf 0.01 0.00 -0.14; N 6.09 7.09 0.00; N 7.10 4.05 0.00; N 8.11 1.01 0.00; N 3.05 6.08 0.00; N 4.06 3.04 0.00; N 5.07 0.00 0.00; N 0.01 5.06 0.00; N 1.02 2.02 0.00; N 2.04 9.11 0.00; N 9.13 8.10 0.00"}, "layers": [{"copies": 1, "per_nm²": 1.0, "each_further_copy_eV": {"rev-vdW-DF2": -1.13, "r²SCAN+rVV10": -1.4, "optB88-vdW": -1.19, "RPBE": -0.59, "range": "0.81 eV, 75% of their mean size (0.27 eV without RPBE)", "signs": "agree"}, "in_rev-vdW-DF2": {"copies_by_their_bonds": {"C to 2 Hf; O to 1 Hf": 1}, "bonds_to_the_slab_Å": {"C–Hf": "2.18 to 2.46", "O–Hf": "2.34"}, "mean_bader_charge_e": -0.82, "work_function_eV": 3.28, "largest_move_of_a_slab_atom_Å": 0.18, "the_last_copy's_wavenumbers_cm-1": "111 204 334 367 450 1545", "structure_Å": "C 10.85 3.61 1.76; O 9.79 3.26 2.26"}}, {"copies": 4, "per_nm²": 3.9, "each_further_copy_eV": {"rev-vdW-DF2": -1.15, "r²SCAN+rVV10": -1.22, "optB88-vdW": -1.21, "RPBE": -0.82, "range": "0.40 eV, 36% of their mean size (0.07 eV without RPBE)", "signs": "agree"}, "mean_of_all_copies_eV": {"rev-vdW-DF2": -1.14, "r²SCAN+rVV10": -1.27, "optB88-vdW": -1.2, "RPBE": -0.76}, "in_rev-vdW-DF2": {"copies_by_their_bonds": {"C to 1 Hf": 4}, "bonds_to_the_slab_Å": {"C–Hf": "2.26"}, "to_the_nearest_other_copy_Å": "3.19", "mean_bader_charge_e": -0.35, "work_function_eV": 4.06, "largest_move_of_a_slab_atom_Å": 0.14, "the_last_copy's_wavenumbers_cm-1": "60 63 287 331 334 1924", "structure_Å": "C 0.02 0.01 2.26; O 0.01 0.03 3.41; C 1.01 7.11 2.26; O 1.00 7.10 3.41; C 3.06 0.99 2.26; O 3.07 1.00 3.41; C 4.05 8.09 2.26; O 4.06 8.07 3.41"}}, {"copies": 6, "per_nm²": 5.8, "each_further_copy_eV": {"rev-vdW-DF2": -1.11, "r²SCAN+rVV10": -1.23, "optB88-vdW": -1.19, "RPBE": -0.67, "range": "0.56 eV, 53% of their mean size (0.12 eV without RPBE)", "signs": "agree"}, "mean_of_all_copies_eV": {"rev-vdW-DF2": -1.13, "r²SCAN+rVV10": -1.26, "optB88-vdW": -1.2, "RPBE": -0.73}, "in_rev-vdW-DF2": {"copies_by_their_bonds": {"C to 1 Hf": 6}, "bonds_to_the_slab_Å": {"C–Hf": "2.26 to 2.27"}, "to_the_nearest_other_copy_Å": "3.19 to 3.20", "mean_bader_charge_e": -0.33, "work_function_eV": 4.42, "largest_move_of_a_slab_atom_Å": 0.15, "the_last_copy's_wavenumbers_cm-1": "60 61 284 330 331 1932", "structure_Å": "C 2.04 4.04 2.27; O 2.06 4.04 3.42; C -0.01 0.02 2.27; O -0.04 0.03 3.43; C 1.01 7.10 2.27; O 1.00 7.10 3.42; C 3.07 0.99 2.27; O 3.10 0.98 3.43; C 9.12 3.05 2.25; O 9.10 3.07 3.40; C 4.06 8.09 2.25; O 4.08 8.07 3.40"}}, {"copies": 8, "per_nm²": 7.8, "each_further_copy_eV": {"rev-vdW-DF2": -1.11, "r²SCAN+rVV10": -1.23, "optB88-vdW": -1.19, "RPBE": -0.62, "range": "0.61 eV, 59% of their mean size (0.12 eV without RPBE)", "signs": "agree"}, "mean_of_all_copies_eV": {"rev-vdW-DF2": -1.13, "r²SCAN+rVV10": -1.25, "optB88-vdW": -1.2, "RPBE": -0.7}, "in_rev-vdW-DF2": {"copies_by_their_bonds": {"C to 1 Hf": 8}, "bonds_to_the_slab_Å": {"C–Hf": "2.27"}, "to_the_nearest_other_copy_Å": "3.20 to 3.22", "mean_bader_charge_e": -0.31, "work_function_eV": 4.7, "largest_move_of_a_slab_atom_Å": 0.15, "the_last_copy's_wavenumbers_cm-1": "74 78 282 323 329 1943", "structure_Å": "C 5.12 5.07 2.27; O 5.17 5.07 3.42; C 10.13 0.03 2.26; O 10.12 0.07 3.41; C 2.05 4.08 2.27; O 2.06 4.09 3.42; C 7.10 9.08 2.26; O 7.10 9.05 3.41; C 6.12 2.03 2.27; O 6.16 2.03 3.42; C 0.96 7.08 2.26; O 0.90 7.08 3.42; C 3.07 1.03 2.28; O 3.07 1.03 3.43; C 4.03 8.08 2.28; O 4.01 8.07 3.43"}}, {"copies": 10, "per_nm²": 9.7, "each_further_copy_eV": {"rev-vdW-DF2": -1.1, "r²SCAN+rVV10": -1.22, "optB88-vdW": -1.18, "RPBE": -0.54, "range": "0.68 eV, 67% of their mean size (0.12 eV without RPBE)", "signs": "agree"}, "mean_of_all_copies_eV": {"rev-vdW-DF2": -1.12, "r²SCAN+rVV10": -1.24, "optB88-vdW": -1.19, "RPBE": -0.67}, "in_rev-vdW-DF2": {"copies_by_their_bonds": {"C to 1 Hf": 10}, "bonds_to_the_slab_Å": {"C–Hf": "2.28"}, "to_the_nearest_other_copy_Å": "3.20", "mean_bader_charge_e": -0.3, "work_function_eV": 4.93, "largest_move_of_a_slab_atom_Å": 0.14, "the_last_copy's_wavenumbers_cm-1": "80 82 279 323 324 1948", "structure_Å": "C 2.00 4.05 2.28; O 1.99 4.05 3.43; C 9.09 3.04 2.28; O 9.07 3.04 3.43; C 3.02 1.01 2.28; O 3.00 1.01 3.43; C 7.07 9.11 2.28; O 7.05 9.11 3.43; C 0.99 7.09 2.28; O 0.97 7.09 3.43; C -0.02 10.13 2.28; O -0.04 10.13 3.43; C 5.04 5.06 2.28; O 5.02 5.06 3.43; C 4.03 8.10 2.28; O 4.01 8.10 3.43; C 8.08 6.08 2.28; O 8.06 6.08 3.43; C 6.05 2.02 2.28; O 6.04 2.02 3.43"}}, {"copies": 11, "per_nm²": 10.7, "each_further_copy_eV": {"rev-vdW-DF2": -0.01, "r²SCAN+rVV10": -0.28, "optB88-vdW": -0.08, "RPBE": 0.78, "range": "1.06 eV, 369% of their mean size (0.27 eV without RPBE)", "signs": "differ, but only by RPBE's"}, "mean_of_all_copies_eV": {"rev-vdW-DF2": -1.02, "r²SCAN+rVV10": -1.16, "optB88-vdW": -1.09, "RPBE": -0.54}, "in_rev-vdW-DF2": {"copies_by_their_bonds": {"C to 1 Hf": 11}, "bonds_to_the_slab_Å": {"C–Hf": "2.25 to 2.29"}, "to_the_nearest_other_copy_Å": "2.30 to 3.08", "mean_bader_charge_e": -0.31, "work_function_eV": 5.21, "largest_move_of_a_slab_atom_Å": 0.54, "the_last_copy's_wavenumbers_cm-1": "89 122 282 321 343 1958", "structure_Å": "C 5.18 2.73 2.33; O 4.81 2.93 3.41; C 6.99 1.32 2.33; O 7.36 1.12 3.41; C 5.22 5.50 2.24; O 5.25 5.69 3.38; C 1.02 7.09 2.27; O 1.02 7.09 3.42; C 2.90 0.97 2.27; O 2.79 0.96 3.41; C 9.27 3.08 2.27; O 9.38 3.09 3.41; C 2.09 4.15 2.27; O 2.11 4.21 3.42; C 3.93 8.25 2.27; O 3.86 8.31 3.41; C 6.96 8.68 2.24; O 6.92 8.49 3.38; C 10.08 -0.09 2.27; O 10.06 -0.16 3.42; C 8.25 5.93 2.27; O 8.31 5.87 3.41"}}, {"copies": 12, "per_nm²": 11.7, "each_further_copy_eV": {"rev-vdW-DF2": -0.2, "r²SCAN+rVV10": -0.46, "optB88-vdW": -0.26, "RPBE": 0.6, "range": "1.06 eV, 279% of their mean size (0.26 eV without RPBE)", "signs": "differ, but only by RPBE's"}, "mean_of_all_copies_eV": {"rev-vdW-DF2": -0.95, "r²SCAN+rVV10": -1.1, "optB88-vdW": -1.02, "RPBE": -0.44}, "in_rev-vdW-DF2": {"copies_by_their_bonds": {"C to 1 Hf": 12}, "bonds_to_the_slab_Å": {"C–Hf": "2.23 to 2.30"}, "to_the_nearest_other_copy_Å": "2.31 to 3.02", "mean_bader_charge_e": -0.33, "work_function_eV": 5.6, "largest_move_of_a_slab_atom_Å": 0.49, "the_last_copy's_wavenumbers_cm-1": "86 207 293 362 385 1889", "structure_Å": "C 4.92 5.50 2.24; O 4.86 5.65 3.37; C 4.59 8.74 2.22; O 4.69 9.06 3.33; C 7.27 7.95 2.28; O 7.25 7.67 3.41; C 10.08 6.69 2.28; O 9.87 6.54 3.41; C 2.04 4.31 2.28; O 2.04 4.36 3.43; C 7.25 10.28 2.24; O 7.41 10.70 3.32; C 2.76 1.06 2.26; O 2.63 1.12 3.39; C 0.02 -0.42 2.28; O 0.02 -0.49 3.43; C 5.57 2.41 2.21; O 5.27 2.59 3.31; C 9.50 2.76 2.24; O 9.69 2.64 3.36; C 7.76 5.15 2.16; O 7.59 4.73 3.22; C 2.16 7.39 2.27; O 2.41 7.43 3.40"}}, {"copies": 14, "per_nm²": 13.6, "each_further_copy_eV": {"rev-vdW-DF2": 0.08, "r²SCAN+rVV10": -0.22, "optB88-vdW": 0.08, "RPBE": 1.04, "range": "1.26 eV, 355% of their mean size (0.30 eV without RPBE)", "signs": "differ"}, "mean_of_all_copies_eV": {"rev-vdW-DF2": -0.8, "r²SCAN+rVV10": -0.97, "optB88-vdW": -0.87, "RPBE": -0.23}, "in_rev-vdW-DF2": {"copies_by_their_bonds": {"C to 1 Hf": 10, "C to 2 Hf": 3, "C to 4 Hf and 1 N; O to 2 Hf": 1}, "bonds_to_the_slab_Å": {"C–Hf": "2.21 to 2.82", "C–N": "1.46", "O–Hf": "2.25"}, "to_the_nearest_other_copy_Å": "2.30 to 2.81", "mean_bader_charge_e": -0.37, "work_function_eV": 6.01, "largest_move_of_a_slab_atom_Å": 0.54, "the_last_copy_is_bonded": "C to 4 Hf and 1 N; O to 2 Hf", "the_last_copy's_wavenumbers_cm-1": "335 375 452 503 730 1024", "structure_Å": "C 2.86 4.85 2.27; O 3.02 5.09 3.39; C 6.29 9.44 2.25; O 6.00 9.59 3.35; C 7.60 6.81 2.19; O 7.39 6.96 3.31; C 0.66 6.64 2.36; O 0.58 6.58 3.50; C 8.65 4.39 2.24; O 8.58 4.55 3.39; C 1.04 3.45 2.30; O 0.96 3.31 3.46; C 8.96 9.40 2.26; O 8.89 9.12 3.39; C 3.43 1.87 2.33; O 3.52 2.11 3.45; C 0.93 0.40 2.37; O 1.20 0.39 3.49; C 6.21 2.12 2.30; O 6.22 2.15 3.44; C 8.93 2.03 2.34; O 8.81 1.79 3.47; C 5.58 4.82 2.25; O 5.73 4.79 3.39; C 4.40 7.47 2.36; O 4.44 7.40 3.50; C 2.05 8.75 1.13; O 3.12 9.46 1.67"}}, {"copies": 15, "per_nm²": 14.6, "each_further_copy_eV": {"rev-vdW-DF2": 0.27, "r²SCAN+rVV10": 0.11, "optB88-vdW": 0.27, "RPBE": 1.2, "range": "1.09 eV, 236% of their mean size (0.16 eV without RPBE)", "signs": "agree"}, "mean_of_all_copies_eV": {"rev-vdW-DF2": -0.73, "r²SCAN+rVV10": -0.9, "optB88-vdW": -0.79, "RPBE": -0.14}, "in_rev-vdW-DF2": {"copies_by_their_bonds": {"C to 1 Hf": 12, "C to 2 Hf": 2, "C to 4 Hf and 1 N; O to 2 Hf": 1}, "bonds_to_the_slab_Å": {"C–Hf": "2.21 to 2.78", "C–N": "1.43", "O–Hf": "2.25 to 2.28"}, "to_the_nearest_other_copy_Å": "2.26 to 2.72", "mean_bader_charge_e": -0.36, "work_function_eV": 6.08, "largest_move_of_a_slab_atom_Å": 0.54, "the_last_copy_is_bonded": "C to 1 Hf", "the_last_copy's_wavenumbers_cm-1": "173 216 312 391 443 1903", "structure_Å": "C 8.44 9.18 2.24; O 8.72 9.05 3.36; C 8.08 3.63 2.33; O 7.78 3.73 3.44; C 11.04 7.09 2.42; O 10.89 6.88 3.54; C 2.32 2.01 2.25; O 2.05 2.23 3.35; C 5.44 5.51 2.25; O 5.52 5.64 3.39; C 3.62 7.68 2.27; O 3.50 7.55 3.40; C 6.67 1.08 2.32; O 6.82 1.00 3.47; C 8.08 6.36 2.36; O 8.17 6.43 3.50; C 11.12 9.80 2.26; O 11.42 9.64 3.37; C 2.72 4.68 2.32; O 2.78 4.90 3.44; C 6.19 8.59 2.32; O 6.06 8.39 3.45; C 9.49 1.57 2.27; O 9.54 1.57 3.43; C 0.20 5.27 1.11; O 0.36 4.06 1.75; C 3.83 10.42 2.32; O 4.06 10.29 3.44; C 5.20 2.80 2.26; O 4.89 2.98 3.36"}}, {"copies": 16, "per_nm²": 15.6, "mean_of_all_copies_eV": {"rev-vdW-DF2": -0.56, "r²SCAN+rVV10": -0.74, "optB88-vdW": -0.61, "RPBE": 0.02}, "in_rev-vdW-DF2": {"copies_by_their_bonds": {"C to 1 Hf": 9, "C to 2 Hf": 3, "C to 4 Hf and 1 N; O to 1 Hf": 2, "C to 4 Hf and 1 N; O to 2 Hf": 2}, "bonds_to_the_slab_Å": {"C–Hf": "2.19 to 2.76", "C–N": "1.39 to 1.44", "O–Hf": "2.11 to 2.31"}, "to_the_nearest_other_copy_Å": "2.13 to 2.63", "mean_bader_charge_e": -0.42, "work_function_eV": 5.36, "largest_move_of_a_slab_atom_Å": 1.55, "the_last_copy_is_bonded": "C to 4 Hf and 1 N; O to 2 Hf", "the_last_copy's_wavenumbers_cm-1": "355 412 477 504 750 1086", "structure_Å": "C 1.90 4.15 2.42; O 1.88 3.95 3.54; C 8.70 2.81 2.35; O 8.84 2.56 3.47; C 1.38 6.91 2.31; O 1.64 7.04 3.42; C 9.10 5.34 2.93; O 9.57 5.23 3.98; C 3.35 1.08 3.21; O 3.22 1.16 4.33; C 7.30 7.01 3.10; O 7.24 7.44 4.16; C 0.15 10.03 3.88; O 0.36 9.88 4.98; C 3.92 2.86 1.12; O 4.32 3.98 1.81; C 4.70 6.48 2.17; O 4.31 6.54 3.26; C 9.01 7.68 1.16; O 9.51 8.30 2.25; C 1.68 9.09 0.97; O 2.92 9.06 1.76; C 7.61 9.84 2.31; O 7.71 10.08 3.47; C 6.06 1.91 2.32; O 5.91 1.86 3.46; C 6.67 4.86 2.92; O 6.23 4.50 3.93; C 5.67 8.96 2.14; O 5.19 9.18 3.18; C 0.70 2.28 1.10; O 1.19 1.47 2.10"}}], "denser_layers": "With 17 copies PET-MAD's relaxations left no such layer: a copy rose out of contact with the slab (12 starts); one of the slab's atoms left its site (11 starts); two copies came within bonding distance (9 starts). DFT didn't try that count. Beyond 15 in the cell further copies are unbound against CO(g) in every method, so those rows are forced packings. A real layer may saturate well before that, or take up more by rebuilding the face further.", "lower_structures": ["In rev-vdW-DF2, with 16 in the cell, a start in which two copies came within bonding distance ended 1.78 eV a cell lower, so that layer is at best metastable."], "whether_the_methods_agree_on_further_copies": {"margin_eV": 0.05, "on_each_member's_sign": {"agree": 6, "disagree": 3}, "on_each_pair's_order": {"agree": 26, "disagree": 2, "too_close_to_tell": 8}}, "doubts": ["Some of these results are doubtful; see the notes after them."], "notes_on_the_results": {"doubts": ["With 14, 16 in the cell, the vibrating copy is bonded to a light atom of the slab, which is held still. By the reduced mass that can put the bond's stretch a quarter or more too low.", "With 16 in the cell, atoms of the slab move by up to 1.6 Å, which the listed structures don't show. So those energies include a lifting of atoms or a rebuilding of the face, which wasn't searched for itself. They can lie several eV a cell above the lowest, so no further copy's energy is listed between such a row and the next."]}, "run_times": ["a search for a fragment's layers with the learned potential PET-MAD (120 atoms): 6,410 s on 16 vCPUs (Intel Xeon).", "anneals by molecular dynamics, and relaxations with a learned potential, and not DFT, 10 runs (82 to 112 atoms): 93 to 131 s each on one shared H100.", "relaxations with a learned potential, and not DFT, 10 runs (82 to 112 atoms): 1 to 7 s each on one shared H100.", "rev-vdW-DF2 relaxation of a slab in our DFT code, 40 runs (80 to 112 atoms): 41 to 1,329 s each on 16 vCPUs (AMD EPYC, Intel Xeon).", "rev-vdW-DF2 single point on a slab in our DFT code, with a search for lower electronic states, 12 runs (80 to 112 atoms): 50 to 940 s each on 16 vCPUs (AMD EPYC, Intel Xeon).", "r²SCAN+rVV10 single point on a slab in our DFT code, with a search for lower electronic states, 11 runs (80 to 112 atoms): 185 to 759 s each on 16 vCPUs (AMD EPYC, Intel Xeon).", "optB88-vdW single point on a slab in our DFT code, with a search for lower electronic states, 11 runs (80 to 112 atoms): 68 to 266 s each on 16 vCPUs (AMD EPYC, Intel Xeon).", "RPBE single point on a slab in our DFT code, with a search for lower electronic states, 11 runs (80 to 112 atoms): 60 to 276 s each on 16 vCPUs (AMD EPYC, Intel Xeon).", "rev-vdW-DF2 force constants of an adsorbate by finite differences in our DFT code, 10 runs (82 to 112 atoms): 227 to 605 s each on 16 vCPUs (AMD EPYC, Intel Xeon)."]}